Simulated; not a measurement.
{"formula": "La2PdTe", "space_group": "Cmcm", "property": "relaxed structure and formation energy", "method": {"name": "r²SCAN+rVV10", "program": "dft"}, "notes": ["A learned potential took the relaxation's first steps, and DFT finished it. No distortion of lower symmetry was looked for, except any that an order of spins or orbitals brings, so the crystal may be unstable against one.", "The values with spin–orbit coupling rest on a further run, with no atom moved. All the others leave it out.", "The hull is built from a list of measured and predicted phases of these elements, in the same method. Most of those were relaxed by a learned potential and then loosely by DFT, which in a few left the potential's cell as it was.", "In our tests the cohesive energies of 22 transition metals missed by 0.4 eV per atom on average, and a compound carries its elements' errors in proportion.", "The states at the Fermi level are averaged over about 0.1 eV.", "A label such as La1 counts that element's sites, in the structure's order.", "Our list of phases has no other structure of this formula, so none was compared."], "values": {"formation_energy_eV_per_atom": -1.247, "energy_above_hull_meV_per_atom": 85, "cohesive_energy_eV_per_atom": 5.1, "band_gap_eV": 0.0, "states_at_fermi_level_per_eV_per_atom": 0.67, "unenhanced_sommerfeld_coefficient_mJ_per_K2_per_mol_of_atoms": 1.58, "density_g_per_cm3": 7.16, "volume_Å3_per_atom": 29.67, "magnetic_order": "none", "formation_energy_with_spin_orbit_eV_per_atom": -1.244, "band_gap_with_spin_orbit_eV": 0.0, "states_at_fermi_level_with_spin_orbit_per_eV_per_atom": 0.67, "dimensions_of_bonding": 3, "is_polar": false, "nearest_neighbours_Å": {"Pd–Pd": 3.04, "La–Pd": 3.08, "La–Te": 3.21}, "neighbours": {"La1": "6 Pd (2 at 3.08 and 4 at 3.20 Å), 1 Te at 3.21 Å and 2 La at 3.53 Å", "La2": "1 Pd at 3.10 Å and 5 Te (4 at 3.21 and 1 at 3.27 Å)", "Pd": "2 Pd at 3.04 Å and 7 La (2 at 3.08, 1 at 3.10 and 4 at 3.20 Å)", "Te": "6 La (5 at 3.21 and 1 at 3.27 Å) [TeLa₆ octahedron, angles 82 to 98°]"}, "lowest_mixture_of_other_formulas": [{"formula": "LaPd", "space_group": "Cmcm", "share_of_atoms": 0.5, "formation_energy_eV_per_atom": -0.822, "structure_is_from": "the Materials Project"}, {"formula": "LaTe", "space_group": "Fm-3m", "share_of_atoms": 0.5, "formation_energy_eV_per_atom": -1.842, "structure_is_from": "the Materials Project"}], "energy_above_that_mixture_meV_per_atom": 85}, "structure": {"cell": {"a": 4.209, "b": 23.673, "c": 4.765}, "sites": [["La", "4c", 0, 0.0551, 0.25], ["La", "4c", 0, 0.3289, 0.25], ["Pd", "4c", 0, 0.46, 0.25], ["Te", "4c", 0, 0.1908, 0.25]], "relaxed_in": "r²SCAN+rVV10", "before_relaxation": {"source": "a calculated one from the Alexandria database", "space_group": "Cmcm", "cell": {"a": 4.209, "b": 23.992, "c": 4.772}, "sites": [["La", "4c", 0, 0.0569, 0.25], ["La", "4c", 0, 0.3269, 0.25], ["Pd", "4c", 0, 0.4603, 0.25], ["Te", "4c", 0, 0.1911, 0.25]]}}, "notes_on_the_results": {"notes": ["Through its 1 Te, La1 shares corners with 5 La (La–Te–La 82 to 180°). Through its 5 Te, La2 shares edges with 8 La, and corners with 9 La (La–Te–La 82 to 180°). That count leaves out Pd.", "The formation energy is relative to double hcp La, fcc Pd (ferromagnetic in r²SCAN+rVV10, unlike the real metal; the moments lower that metal by about 10 meV per Pd atom) and trigonal Te.", "No lower state came from starting with parallel or opposed spins."], "on_the_method": {"known_error": "On compounds with a large volume per atom in our tests, it missed measured formation enthalpies by 0.06 eV per atom and volumes by 1.7% on average. Its competing phases and elements may have used any of our builds. Put on one zero, their energies agreed within 0.13 meV per atom in nine of ten, but about one magnetic run in fifty ended in another state."}}, "run_times": {"relaxation_and_ground_state": ["The learned potential PET-MAD, first guess at the structure, which DFT may not use (8 atoms): 12 s on 4 vCPUs (Intel Xeon).", "r²SCAN+rVV10 single point, 8 runs (8 atoms): from 12 s (160 k-points, light settings) to 52 s (160 k-points, spin-polarised, light settings) on 4 vCPUs (AMD EPYC), summing to 3.6 min.", "r²SCAN+rVV10 single point, 3 runs: from 8 s (8 atoms, 432 k-points) to 41 s (16 atoms, 80 k-points, spin-polarised, light settings) on 16 vCPUs (AMD EPYC), summing to 75 s.", "r²SCAN+rVV10 relaxation, 2 runs (8 atoms): 16 s (432 k-points, 5 steps) and 29 s (160 k-points, 6 steps) on 16 vCPUs.", "r²SCAN+rVV10 single point with band energies (8 atoms, 200 k-points, bands at 220 k-points): 20 s on 16 vCPUs (AMD EPYC).", "r²SCAN+rVV10 single point with density of states (8 atoms, 100 k-points, 800-point k-mesh for the density of states): 11 s on 16 vCPUs (AMD EPYC).", "r²SCAN+rVV10+SOC single point with density of states (8 atoms, 100 k-points, 800-point k-mesh for the density of states): 31 s on 16 vCPUs (AMD EPYC).", "Together these used 64 vCPU-minutes."]}}